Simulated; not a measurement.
{"formula": "Rh2PdZn3", "space_group": "Cmmm", "property": "electric field gradients and quadrupole couplings", "method": {"name": "r²SCAN", "program": "our DFT code", "known_error": "In our tests on 74 crystals, 83 quadrupole couplings of various elements lay typically 10% from the measured ones, and within 25% four times in five, though small ones can be far off."}, "notes": ["The gradients are for atoms at rest. Vzz is the tensor's principal value of largest size. A coupling is the size of eQVzz/h, for the isotope's tabulated quadrupole moment Q (Stone, IAEA, INDC(NDS)-0833, 2021). A site's number counts its element's sites in the structure's order.", "The gradient at Pd is what is left of large parts that cancel. In our repeats of gradients over 0.3 × 10²¹ V/m² that passed our other checks, our DFT code's and VASP's sizes differed by over a quarter at 3 of 36 sites of Pd and 12 of 55 of Pt."], "caution": "Some of these results are doubtful; see the notes after them.", "structure": {"cell": {"a": 4.22, "b": 12.66, "c": 3.024}, "sites": [["Rh", "4i", 0, 0.3349, 0], ["Pd", "2a", 0, 0, 0], ["Zn", "2c", 0.5, 0, 0.5], ["Zn", "4j", 0, 0.1694, 0.5]], "relaxed_in": "r²SCAN", "starting_structure": "a calculated one from the Alexandria database"}, "values": {"sites": {"Rh": {"Vzz_1e21_V_per_m2": -0.91, "asymmetry": 0.04}, "Pd": {"Vzz_1e21_V_per_m2": 1.84, "asymmetry": 0.73, "isotope": "105Pd", "quadrupole_coupling_size_MHz": 29.3, "highest_NQR_line_MHz": 8.11}, "Zn1": {"Vzz_1e21_V_per_m2": 1.99, "asymmetry": 0.56, "Vzz_axis": "along a", "isotope": "67Zn", "quadrupole_coupling_size_MHz": 5.87, "highest_NQR_line_MHz": 1.67}, "Zn2": {"Vzz_1e21_V_per_m2": 0.95, "asymmetry": 0.84, "Vzz_axis": "along b", "isotope": "67Zn", "quadrupole_coupling_size_MHz": 2.8, "highest_NQR_line_MHz": 0.759}}}, "ground_state": {"method": "r²SCAN", "program": "our DFT code", "energy_above_hull_meV_per_atom": 1, "magnetic_order": "none"}, "notes_on_the_results": {"notes": ["At Rh and Pd, a coarser mesh of k-points may change the gradient by up to a quarter, or by 0.04 × 10²¹ V/m² where it is small.", "Where the asymmetry is near 1, Vzz's sign and axis say little."]}, "run_times": {"this_property": ["Our DFT code, r²SCAN single point with electric field gradients (6 atoms, 4,800 k-points): 23 s on 16 vCPUs (Intel Xeon).", "Our DFT code, r²SCAN single point with electric field gradients (6 atoms, 2,304 k-points): 34 s on 4 vCPUs (AMD EPYC).", "Together these used 8.4 vCPU-minutes."]}}